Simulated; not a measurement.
{"formula": "Au2AlTe3", "space_group": "Cc", "property": "plasma frequency and Fermi velocity", "method": {"name": "r²SCAN+rVV10", "program": "The DFT code and BoltzTraP2 26.3.1", "known_error": "In our tests on 28 metals, its plasma frequencies missed the measured ones by 13% in the median and were mostly too high, most of all in the magnets Fe and FeSn, at 1.7 and 2.6 times the measured."}, "notes": ["BoltzTraP2 interpolated the bands from 464 irreducible k-points. The sums over the Fermi surface are at 300 K, without spin–orbit coupling. The plasma frequency is Drude's, unscreened. All electrons are taken to have one mean free path λ, which isn't calculated. Correlations that make electrons heavier are left out."], "structure": {"cell": {"a": 7.573, "b": 13.202, "c": 7.523, "beta": 109.32}, "sites": [["Au", "4a", 0, 0.0823, 0], ["Au", "4a", 0.0153, 0.2566, 0.502], ["Al", "4a", 0.0229, 0.4171, 0.0126], ["Te", "4a", 0.3891, 0.4123, 0.124], ["Te", "4a", 0.3884, 0.078, 0.1376], ["Te", "4a", 0.3922, 0.2467, 0.6249]], "relaxed_in": "r²SCAN+rVV10", "starting_structure": "a calculated one from the Alexandria database"}, "values": {"plasma_frequency_eV": 2.66, "rms_fermi_velocity_1e5_m_per_s": 4.48, "resistivity_times_mean_free_path_1e-16_ohm_m2": 33.0, "lowest_plasma_frequency_eV": 2.37, "highest_plasma_frequency_eV": 3.07, "resistivity_times_mean_free_path_along_best_axis_1e-16_ohm_m2": 24.1, "resistivity_times_mean_free_path_along_worst_axis_1e-16_ohm_m2": 42.3}, "ground_state": {"method": "r²SCAN+rVV10", "program": "dft", "energy_above_hull_meV_per_atom": 86, "magnetic_order": "none"}, "notes_on_the_results": {"notes": ["The plasma frequency is 3.07 eV along c, 2.48 normal to the bc plane and 2.37 along b, with a root mean square of 2.66. On their own k-mesh, these sums have 0.40 states per eV and atom at the Fermi level.", "The resistivity times λ is 24.1 × 10⁻¹⁶ Ω m² at 3° from c, 38.7 at 3° from the normal to the bc plane and 42.3 along b, with a harmonic mean of 33.0."]}, "run_times": {"this_property": ["r²SCAN+rVV10 single point with band energies, 5 runs (12 atoms, 135 k-points): from 24 s (bands at 68 k-points) to 68 s (bands at 320 k-points) on 16 vCPUs (AMD EPYC), summing to 4.2 min.", "BoltzTraP2, band interpolation and Boltzmann transport, 3 runs (12 atoms, 4 bands): from 3 s (68 irreducible k-points) to 4 s (464 irreducible k-points) on 4 vCPUs (Intel Xeon), summing to 10 s.", "Together these used 68 vCPU-minutes."]}}